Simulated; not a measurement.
{"formula": "Ba2ErRuO6", "space_group": "Fm-3m", "property": "phonon spectrum", "method": {"name": "harmonic phonons by finite displacements in r²SCAN", "program": "Our DFT code for the forces and phonopy 4.13 for the interpolation, with our own scripts for the force constants and sums", "known_error": "In our tests of r²SCAN on magnetic insulators, mostly with a U, the highest optical frequency at Γ, without any longitudinal shift, was typically 1% from the measured one and at worst 35% (17 crystals), and the entropy, which lacks the spins' part, up to 22% too low (4)."}, "notes": ["The force constants are from frozen waves at 4 distinct wavevectors, on a superlattice that is at least 11 Å across.", "Its magnetic state has less symmetry than its space group, as has any distortion that comes with it, which can split modes, and where it makes two kinds of one named point, the softer is listed.", "The LO–TO splitting is from Born charges and ε∞ found by perturbation theory in our DFT code with PBEsol+U, on the crystal as relaxed in PBEsol+U, with a U of 3.5 eV on Ru, so the longitudinal modes and the highest frequency are less sure than the rest.", "The sums over the modes are given whether or not the crystal survives to each temperature, and leave out anharmonicity, thermal expansion and the spins' part.", "The sums also lack the part of the 4f electrons that are held in the core.", "An instability between the calculated wavevectors could be missed, as could a weak one to a uniform strain.", "The Debye temperature is that of a Debye spectrum with the same mean frequency, and can lie far from the usual one, which rests on the sound waves.", "The dispersion's lines are in the reciprocal axes of the conventional cell, and run from Γ up to the wave that doubles the primitive cell. A point with * is interpolated, which is least sure for the lowest branches, and can make a real mode imaginary. At ζ = 0 the longitudinal modes have their shift for that direction. The moments make some equivalent directions unlike. Each line is only one of those, and its indices don't say which.", "Our tests of these vibrations against measurement had no crystal with a partly filled 4f shell in the core.", "The remaining notes are on the crystal's structure and ground state.", "Er is calculated as trivalent, with its 4f electrons held in the core, so their moment and levels are left out. Its PAW file is pslibrary's, regenerated with an added f projector that was set by agreement with VASP.", "r²SCAN can choose the wrong magnetic order, or give one to a crystal that really has none."], "caution": "The crystal's structure or ground state is in some doubt; see the notes after the results.", "structure": {"cell": {"a": 8.313}, "sites": [["Ba", "8c", 0.25, 0.25, 0.25], ["Er", "4a", 0, 0, 0], ["Ru", "4b", 0.5, 0.5, 0.5], ["O", "24e", 0.2645, 0, 0]], "relaxed_in": "r²SCAN", "starting_structure": "a calculated one from the Materials Project"}, "values": {"has_imaginary_modes": false, "highest_frequency_cm-1": 776, "optical_frequencies_at_gamma_cm-1": [84, 86, 86, 106, 107, 107, 113, 114, 114, 191, 191, 193, 260, 260, 266, 350, 350, 352, 369, 370, 370, 536, 536, 538, 561, 569, 776], "frequencies_at_zone_boundary_cm-1": {"L": [81, 82, 91, 91, 92, 93, 144, 145, 152, 160, 161, 172, 184, 186, 208, 238, 299, 300, 345, 347, 360, 361, 401, 422, 557, 557, 559, 563, 733, 751], "X": [82, 84, 84, 84, 84, 114, 114, 115, 124, 135, 195, 195, 201, 226, 226, 271, 271, 294, 326, 326, 371, 371, 410, 422, 528, 528, 544, 568, 697, 745]}, "dispersion_cm-1": {"(ζ, 0, 0)": {"ζ = 0": [0, 0, 0, 84, 86, 86, 106, 107, 107, 113, 114, 125, 191, 193, 249, 260, 260, 266, 350, 352, 369, 370, 370, 396, 536, 538, 561, 569, 680, 776], "ζ = 1/2*": [59, 60, 95, 99, 99, 103, 105, 114, 115, 146, 151, 154, 203, 204, 205, 270, 274, 274, 336, 339, 373, 375, 391, 412, 537, 539, 552, 577, 699, 767], "ζ = 1": [82, 84, 84, 84, 84, 114, 116, 117, 125, 135, 196, 196, 203, 224, 226, 275, 279, 288, 323, 326, 371, 374, 412, 420, 529, 530, 543, 576, 700, 749]}, "(ζ, ζ, 0)": {"ζ = 0": [0, 0, 0, 84, 86, 86, 106, 107, 107, 113, 114, 125, 191, 193, 249, 260, 260, 266, 350, 352, 369, 370, 370, 396, 536, 538, 561, 569, 680, 776], "ζ = 1/2*": [70, 76, 89, 95, 98, 106, 120, 145, 155, 158, 159, 162, 175, 203, 212, 257, 282, 302, 341, 354, 355, 355, 411, 416, 544, 551, 553, 568, 719, 754], "ζ = 1": [82, 84, 84, 84, 84, 114, 114, 115, 124, 135, 195, 195, 201, 226, 226, 271, 271, 294, 326, 326, 371, 371, 410, 422, 528, 528, 544, 568, 697, 745]}, "(ζ, ζ, ζ)": {"ζ = 0": [0, 0, 0, 84, 86, 86, 106, 107, 107, 114, 114, 125, 191, 193, 249, 260, 260, 266, 350, 351, 369, 370, 370, 397, 536, 537, 561, 569, 681, 776], "ζ = 1/4*": [57, 57, 88, 100, 101, 101, 119, 125, 126, 126, 129, 130, 190, 192, 236, 252, 278, 281, 346, 347, 367, 368, 386, 410, 542, 544, 564, 570, 699, 771], "ζ = 1/2": [81, 82, 91, 91, 92, 93, 144, 145, 152, 160, 161, 172, 184, 186, 208, 238, 299, 300, 345, 347, 360, 361, 401, 422, 557, 557, 559, 563, 733, 751]}}, "density_of_states": {"bin_width_cm-1": 40, "percent_of_modes": [0, 5, 17, 12, 10, 5, 5, 5, 8, 6, 6, 0, 0, 10, 4, 0, 0, 2, 4, 1]}, "mean_frequency_cm-1": 292, "mean_frequency_by_element_cm-1": {"Ba": 99, "Er": 150, "Ru": 272, "O": 383}, "debye_temperature_of_the_mean_frequency_K": 560, "widest_gap_cm-1": 105, "branch_groups": [{"branches": 18, "range_cm-1": [0, 305], "kinetic_energy_percent": {"O": 41, "Ba": 33, "Er": 16}}, {"branches": 6, "range_cm-1": [322, 423], "kinetic_energy_percent": {"O": 82, "Ru": 17}}, {"branches": 4, "range_cm-1": [528, 578], "kinetic_energy_percent": {"O": 95}}, {"branches": 2, "range_cm-1": [680, 776], "kinetic_energy_percent": {"O": 97}}], "zero_point_energy_meV_per_atom": 54.3, "vibrational_free_energy_meV_per_atom": {"50 K": 54, "100 K": 52, "200 K": 39, "298 K": 17, "600 K": -87, "1000 K": -282}, "vibrational_entropy_J_per_K_mol_atoms": {"50 K": 2.1, "100 K": 7.4, "200 K": 17.1, "298 K": 24.7, "600 K": 40.3, "1000 K": 52.6}, "isochoric_heat_capacity_J_per_K_mol_atoms": {"50 K": 4.8, "100 K": 10.7, "200 K": 17.4, "298 K": 20.5, "600 K": 23.6, "1000 K": 24.4}, "isochoric_specific_heat_at_298_K_J_per_g_K": 0.321, "mean_on_site_force_constant_N_per_m": {"Ba": 90, "Er": 261, "Ru": 555, "O": 170}, "rms_displacement_along_one_axis_at_298_K_Å": {"Ba": 0.081, "Er": 0.057, "Ru": 0.05, "O": 0.089}, "rms_displacement_along_one_axis_at_0_K_Å": {"Ba": 0.037, "Er": 0.028, "Ru": 0.028, "O": 0.06}}, "ground_state": {"method": "r²SCAN", "program": "our DFT code", "energy_above_hull_meV_per_atom": 0, "magnetic_order_without_4f_moments": "antiferromagnetic"}, "notes_on_the_results": {"notes": ["The optical frequencies at Γ are without the shift of the longitudinal modes, which takes none above the highest.", "The zone's boundary is listed only where a wave doubles the cell. The softest mode there has 81% of its kinetic energy on Ba and 17% on Er, and moves the atoms mostly across the wavevector. Ba moves furthest.", "The forces are those of its calculated antiferromagnetic order at 0 K.", "The remaining notes are on the crystal's structure and ground state.", "Without a U, the gap in r²SCAN of a compound with moments on an open d shell can be several times too narrow.", "The ground state leaves out spin–orbit coupling, which is strong on Ru, and can change or remove the moments, and with them the order and any gap."]}, "run_times": {"this_property": ["Our DFT code, r²SCAN single point, 30 runs (spin-polarised): from 27 s (20 atoms, 256 k-points) to 4.3 min (40 atoms, 128 k-points) on 16 vCPUs, summing to 63 min.", "Our DFT code, PBEsol+U single point, 2 runs (20 atoms, spin-polarised): 12 s (36 k-points) and 27 s (150 k-points) on 4 vCPUs (AMD EPYC).", "Our DFT code, PBEsol+U single point (20 atoms, 256 k-points, spin-polarised): 15 s on 16 vCPUs (AMD EPYC).", "Our DFT code, PBEsol+U relaxation (20 atoms, 64 k-points, spin-polarised, 6 steps): 33 s on 16 vCPUs (AMD EPYC).", "Our DFT code, PBEsol+U single point with band energies (20 atoms, 150 k-points, bands at 68 k-points, spin-polarised): 18 s on 16 vCPUs (AMD EPYC).", "Our DFT code, PBEsol+U single point with band energies (20 atoms, 150 k-points, bands at 12 k-points, spin-polarised): 34 s on 4 vCPUs (AMD EPYC).", "Our DFT code, PBEsol+U DFPT permittivity and Born charges with their ground state (20 atoms, 96 k-points, 384-point k-mesh for the field's response in a reduced basis, spin-polarised): 3.3 min on 16 vCPUs (AMD EPYC).", "phonopy, phonon spectrum and thermal properties from given force constants (10 atoms): 3 s on 4 vCPUs (AMD EPYC).", "phonopy, phonon density of states from given force constants (10 atoms): 2 s on 4 vCPUs (AMD EPYC).", "phonopy, phonon dispersion from given force constants (10 atoms): 2 s on 4 vCPUs (AMD EPYC).", "Together these used 18 vCPU-hours."]}}